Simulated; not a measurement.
{"formula": "SrSbO3", "space_group": "P2_1/c", "property": "refractive index and optical absorption", "method": {"name": "r²SCAN by independent particles, moved to HSE06's gap, without excitons, local fields, phonons or spin–orbit coupling", "program": "dft", "known_error": "In our tests on 54 crystals with direct gaps over 1.2 eV, it missed the refractive index measured below the gap by 3% on average, while Abbe numbers were about a quarter too high, and absorption near the edge was often only half the measured."}, "notes": ["The onsets share the error of HSE06's gap. In our tests on 31 oxides and halides of Zn, Cd, Ga, In, Ge, Sn or Sb, HSE06's gap was nearly always narrower than the measured one, by 0.55 eV on average.", "Coordinates of k are in the reciprocal axes of the conventional cell.", "The remaining notes are on the crystal's structure and ground state.", "The gap in r²SCAN is typically 20 to 30% too narrow, by our tests."], "caution": "Some of these results are doubtful; see the notes after them.", "values": {"refractive_index_at_long_wavelengths": 2.25, "electronic_permittivity": 5.07, "refractive_index_at_589_nm": 2.45, "refractive_index_at_589_nm_by_polarisation": {"nearly perpendicular to the ab plane": 2.43, "along b": 2.45, "at 7° from a": 2.46}, "birefringence_at_long_wavelengths": 0.019, "birefringence_at_589_nm": 0.026, "abbe_number": null, "onset_of_direct_absorption_at_1_per_μm_eV": 2.87, "onset_above_band_gap_eV": 0.86, "onset_of_direct_absorption_at_10_per_μm_eV": 2.93, "direct_absorption_at_589_nm_per_μm": 0, "efficiency_of_an_ideal_solar_cell_0.5_μm_thick_by_direct_absorption_percent": 4.0}, "structure": {"cell": {"a": 5.834, "b": 5.922, "c": 10.116, "beta": 125.02}, "sites": [["Sr", "4e", 0.2402, 0.0406, 0.7499], ["Sb", "2a", 0, 0, 0], ["Sb", "2d", 0.5, 0, 0.5], ["O", "4e", 0.1436, 0.2249, 0.4526], ["O", "4e", 0.2321, 0.6957, 0.4571], ["O", "4e", 0.3188, 0.0269, 0.2338]], "relaxed_in": "r²SCAN", "starting_structure": "a guess, made by putting other elements into another crystal's structure, and relaxing or resizing it with learned potentials"}, "ground_state": {"method": "r²SCAN", "program": "dft", "energy_above_hull_meV_per_atom": 128, "magnetic_order": "none"}, "notes_on_the_results": {"notes": ["Every transition is moved up by 0.63 eV, which makes the least direct gap 2.87 eV, as in HSE06. The band gap in HSE06 is 2.01 eV, and without phonons nothing is absorbed between the two.", "The transition across r²SCAN's least direct gap, at the zone-boundary point k = (0.5, 0, 0), is allowed: its Kane energy 2|p|²/m is 2.37 eV, as a mean over polarisations. Another strong transition lies only 0.12 eV higher, and isn't counted.", "The polarisations' onsets lie close together: their spread, from where one reaches 1 per μm to where all do, is 0.02 eV.", "Up to 10 eV, the mean ε₂, smoothed by 0.1 eV, has peaks of 8.1 at 3.2 eV, 4.4 at 5.1 eV and 4.8 at 7.6 eV.", "The mean index rises by 0.2559 from 656 to 486 nm, for an Abbe number of 5.7, which doesn't count, since with phonons the crystal would absorb some of that light across its indirect gap.", "Sunlight (AM1.5G) offers 14.4 mA/cm² above the band gap of 2.01 eV, of which a film 500 nm thick on a mirror, with no reflection at its front, absorbs 2.6 by direct transitions. With only the radiative loss of a perfect absorber with that gap, a film's efficiency would be 4.0%. With so indirect a gap a real film also absorbs with a phonon's help, as silicon does, and could be far more efficient."]}, "run_times": {"this_property": ["HSE06 single point with band energies (20 atoms, 60 k-points, bands at 7 k-points): 38 s on 16 vCPUs (AMD EPYC).", "r²SCAN single point with independent-particle optics (20 atoms, 75 k-points, 167 bands, k·p interpolation between the k-points): 86 s on 4 vCPUs (AMD EPYC).", "r²SCAN single point with independent-particle optics (20 atoms, 75 k-points, 1 k-point for the optics, 49 empty bands): 28 s on 4 vCPUs (AMD EPYC).", "Together these used 18 vCPU-minutes."]}}